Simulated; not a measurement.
{"formula": "LuPdGe", "space_group": "Imm2", "property": "orbital make-up of the electronic states", "method": {"name": "r²SCAN, with Löwdin's projections of the states", "program": "our DFT code", "known_error": "In our tests on 61 crystals, our DFT code and VASP agreed within 0.05 eV on a centre and 1 point on a share nine times in ten, but another choice of orbitals often changes a share by 10 to 60% of itself, and typically moves a centre by 0.1 eV, or by 0.3 for an early metal's d and 0.7 for a metal's p."}, "notes": ["Our DFT code projects the states on free atoms' orbitals, made orthogonal by Löwdin's method, and our own script averages over energy, so counts and shares are approximate.", "A shell's centre is the mean energy of the middle 80% of its filled states, over all its element's atoms, and its marks are the means around their 10% and 90% points. Its count includes its share of the bonds, so a formally empty shell has one too.", "Energies are from the Fermi level, and states are counted down to −12 eV, or −17 for Lu 5d, Ge 4s and Ge 4p. A shell may have gaps between its marks, so its centre is a mean and needn't be a level. Weight in a distant band can pull a mark far out, and the centre too.", "Densities of states are of both spins, and are converged to about 5%, except beside narrow peaks and in dips. Those at the Fermi level are averaged over about 0.1 eV, so beside a steep edge they take in its tail.", "The rest of the states lies in shells that aren't named, such as most elements' outer s, or in no orbital, as between the atoms. Most metals' empty p shells aren't projected on, so their neighbours' counts and shares take in part of that weight.", "The d shell of Lu is wide enough to take in part of the neighbours' states, so its weight in the filled states and at the Fermi level can be too high.", "r²SCAN puts Lu's filled 4f levels too high, so their centre is too shallow.", "These states are calculated without spin–orbit coupling, which would split Lu 4f."], "structure": {"cell": {"a": 4.321, "b": 20.444, "c": 7.536}, "sites": [["Lu", "2a", 0, 0, 0], ["Lu", "2b", 0, 0.5, 0.0833], ["Lu", "4d", 0, 0.1664, 0.0757], ["Lu", "4d", 0, 0.3325, 0.9979], ["Pd", "4d", 0, 0.1052, 0.707], ["Pd", "4d", 0, 0.2689, 0.3641], ["Pd", "4d", 0, 0.4277, 0.7119], ["Ge", "4d", 0, 0.0655, 0.3822], ["Ge", "4d", 0, 0.2378, 0.6924], ["Ge", "4d", 0, 0.4074, 0.3798]], "relaxed_in": "r²SCAN", "starting_structure": "a calculated one from the Materials Project"}, "values": {"filled_shells": {"Lu 5d": {"electrons_per_atom": 2.1, "centre_eV": -3.03, "lower_mark_eV": -8.1, "upper_mark_eV": -0.5}, "Lu 4f": {"electrons_per_atom": 14.0, "centre_eV": -5.18, "lower_mark_eV": -5.3, "upper_mark_eV": -5.1}, "Pd 4d": {"electrons_per_atom": 9.2, "centre_eV": -3.71, "lower_mark_eV": -5.1, "upper_mark_eV": -2.1}, "Ge 4s": {"electrons_per_atom": 1.3, "centre_eV": -9.13, "lower_mark_eV": -10.5, "upper_mark_eV": -4.0}, "Ge 4p": {"electrons_per_atom": 3.1, "centre_eV": -3.17, "lower_mark_eV": -5.5, "upper_mark_eV": -0.7}}, "states_at_the_fermi_level_per_eV_per_atom": 0.33, "mean_states_per_eV_per_atom_in_ranges_from_the_fermi_level": {"−1.5 to 0 eV": 0.48, "−0.3 to 0 eV": 0.29, "0 to 0.3 eV": 0.31, "0 to 1.5 eV": 0.42}, "shares_at_the_fermi_level_percent": {"Lu 5d": 39, "Ge 4p": 34, "Pd 4d": 19, "Ge 4s": 2, "the rest": 6}, "states_at_the_fermi_level_per_eV_per_atom_of_its_element": {"Lu 5d": 0.38, "Lu 4f": 0.002, "Pd 4d": 0.19, "Ge 4s": 0.016, "Ge 4p": 0.34}}, "ground_state": {"method": "r²SCAN", "program": "our DFT code", "energy_above_hull_meV_per_atom": 0, "magnetic_order": "none"}, "notes_on_the_results": {"notes": ["Within 1.5 eV of the Fermi level the density of states, per eV and atom and averaged over about 0.1 eV, is highest (0.74) at the lower end of that range. Within 1.5 eV of the Fermi level it is lowest (0.21) at +0.40 eV."]}, "run_times": {"this_property": ["Our DFT code, r²SCAN single point with density of states (18 atoms, 9×9×9 k-mesh, 16×16×16 k-mesh for the density of states): 7.6 min on 16 vCPUs (AMD EPYC)."]}}